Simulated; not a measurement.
{"formula": "Ag2CrH2F8", "space_group": "C2/m", "property": "Bader charges", "method": {"name": "r²SCAN+U (U = 1 eV on Cr), with Bader's analysis of the density", "program": "our DFT code", "known_error": "In our tests on over 100 crystals, our DFT code's and VASP's mean charges of an element differed by 0.01 e in the median, and by about 0.3 e at most, in perchlorates, where our DFT code's match a calculation with all the electrons."}, "notes": ["Sites are numbered by element in the order of the structure's list, and are given only where an element's atoms differ by 0.05 e or more.", "A Bader charge is not an oxidation state: in a salt it's usually smaller, and in an alloy it also counts how the atoms share the space.", "Our own script averages the atoms' charges, and gives any maximum of the density on a bond between two like atoms of a non-metal or metalloid to those atoms.", "Electrons between the atoms, as in an electride, count as an atom's unless the density has a maximum there.", "The remaining notes are on the crystal's structure and ground state.", "r²SCAN+U can choose the wrong magnetic order, or give one to a crystal that really has none."], "caution": "The crystal's structure or ground state is in some doubt; see the notes after the results.", "structure": {"cell": {"a": 7.362, "b": 8.231, "c": 5.485, "beta": 116.1}, "sites": [["Ag", "4g", 0, 0.2635, 0], ["Cr", "2c", 0, 0, 0.5], ["H", "4i", 0.3414, 0, 0.2829], ["F", "4i", 0.15, 0, 0.2929], ["F", "4i", 0.4582, 0, 0.2425], ["F", "8j", 0.1603, 0.1643, 0.7368]], "relaxed_in": "r²SCAN+U (U = 1 eV on Cr)", "starting_structure": "a calculated one, made by putting other elements into a structure from the Materials Project or the Crystallography Open Database and relaxing it with the learned potential PET-OMat"}, "values": {"mean_charges_e": {"Ag": 1.04, "Cr": 2.15, "H": 0.76, "F": -0.72}, "charges_of_unlike_sites_e": {"F1": -0.74, "F2": -0.76, "F3": -0.69}, "mean_basin_volumes_Å3": {"Ag": 16.5, "Cr": 7.2, "H": 0.9, "F": 13.4}}, "ground_state": {"method": "r²SCAN+U", "program": "our DFT code", "energy_above_hull_meV_per_atom": 5, "magnetic_order": "ferrimagnetic"}, "notes_on_the_results": {"notes": ["The remaining notes are on the crystal's structure and ground state.", "The ground state's Fermi level lies about 0.3 eV below a gap of about 3.2 eV, with 1 hole between them for every 13 atoms.", "The crystal comes out as a metal with its U, which suits insulators: a U favours moments, and an order of charges or orbitals that would open a gap can be missed."]}, "run_times": {"this_property": ["Our DFT code, r²SCAN+U single point with Bader charges (13 atoms, 700 k-points, spin-polarised): 92 s on 16 vCPUs (Intel Xeon)."]}}